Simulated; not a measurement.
{"formula": "Ca8SnGe2", "space_group": "C2/m", "property": "Bader charges", "method": {"name": "r²SCAN, with Bader's analysis of the density", "program": "our DFT code", "known_error": "In our tests on over 100 crystals, our DFT code's and VASP's mean charges of an element differed by 0.01 e in the median, and by about 0.3 e at most, in perchlorates, where our DFT code's match a calculation with all the electrons."}, "notes": ["Sites are numbered by element in the order of the structure's list, and are given only where an element's atoms differ by 0.05 e or more.", "A Bader charge is not an oxidation state: in a salt it's usually smaller, and in an alloy it also counts how the atoms share the space.", "Our own script averages the atoms' charges, and gives any maximum of the density on a bond between two like atoms of a non-metal or metalloid to those atoms.", "Electrons between the atoms, as in an electride, count as an atom's unless the density has a maximum there.", "The values leave out spin–orbit coupling."], "caution": "The crystal's structure or ground state is in some doubt; see the notes after the results.", "values": {"mean_charges_e": {"Ca": 1.09, "Sn": -3.07, "Ge": -2.84}, "charges_of_unlike_sites_e": {"Ca1": 0.89, "Ca2": 1.25, "Ca3": 1.16, "Ca4": 1.06}, "mean_basin_volumes_Å3": {"Ca": 20.7, "Sn": 70.6, "Ge": 55.7}}, "structure": {"cell": {"a": 19.443, "b": 5.07, "c": 7.279, "beta": 104.13}, "sites": [["Ca", "4i", 0.0931, 0, 0.4542], ["Ca", "4i", 0.1684, 0, 0.9685], ["Ca", "4i", 0.2879, 0, 0.6733], ["Ca", "4i", 0.4613, 0, 0.2134], ["Sn", "2a", 0, 0, 0], ["Ge", "4i", 0.3095, 0, 0.2768]], "relaxed_in": "r²SCAN", "starting_structure": "a calculated one from the Alexandria database"}, "ground_state": {"method": "r²SCAN", "program": "our DFT code", "energy_above_hull_meV_per_atom": 115, "magnetic_order": "ferromagnetic", "kind_of_order_is_decided_in_this_method": false}, "notes_on_the_results": {"notes": ["The remaining notes are on the crystal's structure and ground state.", "The magnetic order is undecided, since a rougher run with opposed spins, which are slight within the atomic spheres, ended near or below parallel spins and wasn't followed up. DFT often gives a metal weak moments that the real one lacks, so this one's may not be real."]}, "run_times": {"this_property": ["Our DFT code, r²SCAN single point with Bader charges (11 atoms, 280 k-points, spin-polarised): 5.2 min on 16 vCPUs (AMD EPYC)."]}}